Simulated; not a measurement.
{"formula": "KIr2As2", "space_group": "I4/mmm", "property": "optical response and colour of a metal", "method": {"name": "r²SCAN", "program": "dft", "known_error": "In our tests on 21 metals, its reflectance near 633 nm missed the measured one by 4 percentage points in the median, but by 19 to 28 in copper, TiN and AuAl₂, and in an earlier test by 38 in VN."}, "notes": ["The spectrum is that of independent particles, without local fields or spin–orbit coupling. The free electrons' damping isn't calculated, but taken as 0.1 eV. The transitions between bands are smeared by 0.1 eV, and their lifetimes, which would smooth peaks and dips, are left out.", "A reflectance is a flat surface's at normal incidence, and the colour is that of its mirror reflection in daylight. They and ε are means over polarisations. The film is free-standing and has that mean ε, and the sunlight is AM1.5G. The sphere is far smaller than the wavelength, and a value for a range is a mean over photon energy.", "The lowest plasmon is taken as the first energy at which ε₁ rises through zero with an ε₂ under 2, or under 5 if that zero is sharp. The strongest peak of energy loss can lie far higher."], "structure": {"cell": {"a": 4.023, "c": 13.381}, "sites": [["K", "2a", 0, 0, 0], ["Ir", "4d", 0, 0.5, 0.25], ["As", "4e", 0, 0, 0.3536]], "relaxed_in": "r²SCAN", "starting_structure": "a calculated one from the Materials Project"}, "values": {"unscreened_plasma_energy_of_free_electrons_eV": 3.43, "least_unscreened_plasma_energy_over_polarisations_eV": 1.71, "polarisation_of_plasmon_and_onset": "across c", "lowest_plasmon_eV": 0.94, "interband_onset_eV": null, "width_of_clear_window_above_plasmon_eV": 0.0, "reflectance_percent": {"450 nm": 42, "550 nm": 40, "633 nm": 36, "650 nm": 35}, "permittivity_at_633_nm": {"ε1": 11, "ε2": 8.5}, "interband_ε2": {"0.5 eV": 0.45, "0.75 eV": 0.8, "1 eV": 2.1, "1.25 eV": 5.2, "1.5 eV": 8.0, "2 eV": 8.9, "3 eV": 12, "5 eV": 5.2}, "colour_CIELAB": {"L*": 69, "a*": -2, "b*": -2, "C*": 2}, "sunlight_absorbed_by_an_opaque_piece_percent": 62, "daylight_through_a_10_nm_film_percent": 35, "width_of_hyperbolic_range_eV": 0.21, "absorption_of_a_small_sphere_in_water_um2_per_um3": {"400 to 700 nm": 13, "700 to 1350 nm": 5.3}, "mean_interband_ε2_from_800_to_2500_nm": 3.4}, "ground_state": {"method": "r²SCAN", "program": "dft", "energy_above_hull_meV_per_atom": 0, "magnetic_order": "none"}, "notes_on_the_results": {"notes": ["The free electrons' plasma energy is 3.43 eV (4.0 across c and 1.7 along c). The plasmon is given for light polarised across c, where the crystal conducts best. With the transitions between bands, the lowest plasmon lies at 0.94 eV, where that polarisation's ε₁ rises through zero and ε₂, with the free electrons' part, is 4.1. With such a loss a zero counts only if its width is under a fifth of its energy, and this one's width is 0.18 eV, which depends on the assumed damping. By axis, the lowest plasmons are: 0.94 eV across c and 0.60 eV along c.", "Up to 8 eV, the mean ε₂ of the transitions between bands has local peaks of 14 at 2.8 eV, 12 at 4.4 eV and 6.4 at 6.5 eV. For light polarised across c, the ε₂ of the transitions between bands is already over 1 at 0.3 eV, the lowest energy that is looked at, so no onset is given. But it falls under 1 higher up. Counting only energies below 5 eV, it stays there longest from 0.35 eV, and that stretch ends at 0.73 eV. It is over 1 at the plasmon, so no clear window, in which it would stay under 1, opens there.", "Between 0.5 and 5 eV, a small sphere of it in water absorbs with its most prominent peak at 0.87 eV, where its cross-section for each volume is 15 μm² per μm³ and ε is −3.5 + 4.1i for the polarisation that absorbs most. By 5 eV that cross-section has risen further, to 58. The sphere's plasmon needs ε₁ near −3.5 and a small ε₂.", "From 0.64 eV to 0.85 eV the crystal is hyperbolic: ε₁ is negative for one polarisation and positive for another, and in both larger in size than ε₂. The loss matters least at 0.70 eV, where ε is −16 + 5.5i across c and 3.1 + 1.0i along c. Its lower end is set by the positive ε₁, and just beyond it ε is 1.1 + 1.3i along c. Its upper end is set by the negative ε₁, and just beyond it ε is −4.1 + 4.1i across c."]}, "run_times": {"this_property": ["r²SCAN single point with independent-particle optics (5 atoms, 576 k-points, 80 bands, k·p interpolation between the k-points): 29 s on 4 vCPUs (Intel Xeon)."]}}